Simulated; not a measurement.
{"formula": "C14H16CuN2O6", "space_group": "P2_1/c", "property": "magnetic ordering temperature, exchange couplings and magnons", "method": {"name": "r²SCAN+rVV10 fit to collinear orders' energies, with a classical Monte Carlo", "program": "The DFT code and UppASD 6.0.2", "known_error": "Our tests had too few crystals with such spins to give its error."}, "notes": ["These values belong to the calculated collinear order, which may well not be the real one, and another order would have others.", "The couplings are from the energies of collinear orders, with the relaxed crystal held. 13 runs were made, in cells of up to 156 atoms. The k-meshes have 8 to 18 points.", "This fit gave KCuF₃ five times its measured temperature, so with spins on Cu its temperatures may be far too high.", "The model leaves out anisotropy, which can hold a collinear order against a small gain.", "The Curie–Weiss temperature is much rougher than an ordering temperature, and can have the wrong sign where couplings compete.", "A coupling's neighbours are the number of such pairs that an atom of its first site has, on average.", "With the same couplings, quantum spins S would have mean-field and Curie–Weiss temperatures (S + 1)/S times as large as these classical ones.", "The remaining notes are on the crystal's structure and ground state.", "r²SCAN binds monovalent Cu in oxides too weakly against divalent Cu and the metal, by about 0.1 eV for each Cu atom in our test against measurement. So it makes Cu₂O unstable against CuO and Cu, though the real one is stable.", "Without a U, the gap in r²SCAN+rVV10 of a compound with moments on an open d shell can be several times too narrow.", "r²SCAN+rVV10 can choose the wrong magnetic order, or give one to a crystal that really has none."], "caution": "The crystal's structure or ground state is in some doubt; see the notes after the results.", "structure": {"cell": {"a": 9, "b": 8.404, "c": 11.555, "beta": 126.73}, "sites": [["N", "4e", 0.2471, 0.0674, 0.0545], ["H", "4e", 0.0258, 0.1454, 0.2073], ["H", "4e", 0.1046, 0.5134, 0.8021], ["H", "4e", 0.1287, 0.1755, 0.8581], ["H", "4e", 0.158, 0.0288, 0.6367], ["H", "4e", 0.2901, 0.0431, 0.5697], ["H", "4e", 0.279, 0.7057, 0.3404], ["H", "4e", 0.3847, 0.5335, 0.7561], ["H", "4e", 0.4281, 0.2287, 0.4173], ["Cu", "2a", 0, 0, 0], ["C", "4e", 0.1463, 0.6787, 0.0266], ["C", "4e", 0.2535, 0.5356, 0.1242], ["C", "4e", 0.2584, 0.1508, 0.9616], ["C", "4e", 0.403, 0.0333, 0.1853], ["C", "4e", 0.4119, 0.6668, 0.3693], ["C", "4e", 0.4226, 0.5803, 0.2713], ["C", "4e", 0.4267, 0.2031, -0.0038], ["O", "4e", 0.1068, 0.6812, 0.9024], ["O", "4e", 0.1162, 0.0597, 0.2422], ["O", "4e", 0.1023, 0.7165, 0.5795]], "relaxed_in": "r²SCAN+rVV10", "starting_structure": "a measured one from the Crystallography Open Database"}, "values": {"neel_temperature_K": null, "mean_field_temperature_K": null, "curie_weiss_temperature_K": -0.47, "model_keeps_the_order": false, "magnon_bandwidth_meV": null, "mean_spins_with_what_they_induce_μB": {"Cu": 1.0}, "chief_couplings": [{"pair": "Cu–Cu", "distance_Å": 7.14, "neighbours": 4, "spins": "opposed", "J_meV": 0.0}, {"pair": "Cu–Cu", "distance_Å": 8.36, "neighbours": 4, "spins": "opposed", "J_meV": -0.03}, {"pair": "Cu–Cu", "distance_Å": 8.4, "neighbours": 2, "spins": "parallel", "J_meV": 0.0}, {"pair": "Cu–Cu", "distance_Å": 9.0, "neighbours": 2, "spins": "parallel", "J_meV": 0.0}]}, "ground_state": {"method": "r²SCAN+rVV10", "program": "dft", "energy_above_hull_meV_per_atom": 173, "magnetic_order": "antiferromagnetic", "kind_of_order_is_decided_in_this_method": false}, "notes_on_the_results": {"notes": ["They are fitted to E = −Σ J e·e over pairs of unit vectors, so a positive J favours parallel spins. There are 4 couplings, out to 9.0 Å, which take in those of longer bonds. The fit misses the energies by 0.00 meV per spin, where those energies span 0.12 meV per spin.", "All of one atom's couplings add up to: Cu +0.11 meV. In such a sum each counts as positive where it favours this order. In the model, parallel spins lie 0.12 meV per spin above this order, with the structure held.", "Cooled in UppASD, the model ends in another collinear order, under 0.01 meV per spin below this order. That gain is 5.3% of the cooled state's energy. In that state the Cu–Cu pairs at 7.14 Å that are opposed in this order have a mean cosine of +1.00, and the Cu–Cu pairs at 9.00 Å that are parallel in this order have a mean cosine of −1.00.", "In a classical Monte Carlo (UppASD) the cooled state orders at 0.27 K, against 0.46 K in mean field. Since that state isn't the collinear order that was calculated, neither of its temperatures is given as a value. In one direction the order has next to no stiffness, so the Monte Carlo's figure depends much on the shape of the sample that was simulated, and isn't given as a value.", "The remaining notes are on the crystal's structure and ground state.", "The magnetic order is undecided, since the lowest states are too close to rank with confidence. The spins lie 7.1 Å or more apart and hardly couple, so they would be paramagnetic at all but the lowest temperatures."]}, "run_times": {"this_property": ["r²SCAN+rVV10 single point, 13 runs (spin-polarised): from 20 s (156 atoms, 8 k-points) to 39 s (156 atoms, 9 k-points) on 16 vCPUs (AMD EPYC), summing to 5.8 min.", "UppASD, classical Heisenberg Monte Carlo temperature scan with the model's ground state (2 spins and 12 couplings per cell, supercells of some thousands of spins): 25 s on 16 vCPUs (AMD EPYC).", "Together these used 99 vCPU-minutes."]}}